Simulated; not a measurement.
{"material": "amorphous Sb₃₃Ge₂₇Te₄₀", "nominal_atomic_percent": {"Ge": 27.0, "Sb": 33.0, "Te": 40.0}, "how_its_cells_were_made": "A learned potential (a NEP) cooled 6 melts of about 100 atoms (starting temperature 1200 K) at 0.7 to 2.1 K/ps, under 0.3 GPa, and another, PET-MAD, annealed them. VASP, in r²SCAN+rVV10 without spin, then relaxed each glass's atoms and volume at 0 K. The melts were cooled under a load, which was chosen to bring six trial glasses near their measured densities. So fast a quench leaves more disorder than a real glass has, and the composition may really crystallise or unmix.", "cell": "Number 3 of 6. One cell's values scatter about the glass's.", "atoms_in_the_cell": {"Ge": 26, "Sb": 32, "Te": 39}, "structure": {"method": "A learned potential's quench, last relaxed in r²SCAN+rVV10 by our DFT code.", "cubic_cell_side_angstrom": 14.582, "positions_angstrom": {"Ge": [[2.61, 3.73, 14.28], [9.04, 5.75, 0.78], [5.09, 7.41, 7.8], [1.89, 7.27, 0.79], [2.38, 12.91, 8.48], [3.08, 0.71, 8.34], [0.55, 13.0, 10.24], [3.72, 12.75, 13.09], [1.06, 4.94, 1.14], [10.78, 12.89, 11.92], [4.46, 6.58, 4.27], [13.05, 9.58, 2.22], [3.48, 3.85, 6.2], [6.63, 11.09, 4.43], [2.69, 4.92, 12.18], [10.9, 8.36, 2.08], [9.79, 12.21, 1.85], [4.93, 4.02, 0.44], [13.62, 13.41, 0.41], [5.1, 4.5, 2.87], [8.76, 1.71, 6.0], [1.02, 3.74, 3.35], [12.21, 5.65, 9.42], [6.35, 5.12, 13.31], [12.06, 9.33, 10.58], [8.25, 13.75, 9.08]], "Sb": [[3.83, 14.43, 0.71], [5.08, 4.95, 10.98], [13.07, 14.5, 11.11], [5.93, 12.25, 1.33], [7.57, 11.0, 11.73], [8.47, 9.74, 7.11], [1.49, 9.32, 10.06], [3.91, 10.77, 9.05], [8.65, 12.92, 4.21], [1.4, 7.99, 7.49], [11.8, 3.31, 1.45], [5.48, 2.1, 10.95], [12.12, 8.23, 6.0], [9.5, 9.29, 13.11], [11.29, 3.38, 10.57], [13.39, 4.88, 14.2], [3.77, 9.34, 6.49], [7.42, 13.65, 12.96], [8.41, 1.83, 2.08], [13.7, 2.68, 12.27], [1.17, 0.14, 3.97], [2.62, 1.55, 10.93], [1.61, 1.31, 13.74], [10.41, 6.7, 4.14], [7.93, 5.97, 9.54], [12.39, 3.25, 5.7], [4.15, 11.11, 3.36], [0.99, 3.89, 10.37], [8.72, 9.82, 1.3], [1.34, 11.84, 6.28], [12.77, 5.08, 3.5], [12.48, 1.47, 8.78]], "Te": [[14.33, 8.95, 4.36], [4.95, 10.53, 13.84], [3.03, 5.9, 8.52], [12.12, 10.75, 12.99], [1.95, 5.74, 4.89], [3.55, 13.41, 5.18], [10.29, 7.41, 8.82], [11.34, 7.1, 14.41], [6.39, 8.36, 9.92], [10.76, 10.83, 5.81], [5.51, 1.6, 8.04], [3.53, 2.46, 3.49], [10.52, 1.16, 3.97], [7.56, 4.09, 3.65], [5.91, 1.66, 14.35], [5.05, 13.4, 10.96], [6.62, 11.92, 6.99], [13.67, 7.09, 11.07], [13.82, 13.62, 5.79], [8.7, 3.99, 13.32], [13.93, 10.91, 8.99], [1.26, 12.67, 1.9], [10.37, 14.56, 7.56], [6.55, 0.16, 3.48], [9.95, 4.0, 6.85], [1.27, 11.92, 12.5], [8.85, 0.76, 11.2], [13.91, 1.34, 1.66], [2.85, 7.43, 12.92], [7.51, 8.63, 4.5], [0.14, 9.18, 0.24], [4.02, 8.08, 2.09], [9.93, 14.09, 0.06], [12.35, 12.16, 2.54], [7.13, 7.45, 14.2], [6.86, 5.68, 6.94], [1.46, 2.2, 6.94], [9.65, 11.42, 9.73], [13.65, 5.43, 7.21]]}}, "density": {"method": "The volume that VASP's r²SCAN+rVV10 gave after the learned potential's quench.", "known_error": "It was about 4% under the measured density in 32 chalcogenide glasses and films.", "g_per_cm3": 5.76}, "thermal_conductivity": {"method": "Calculated by the harmonic theory of Allen and Feldman, in r²SCAN+rVV10 without spin, by our plane-wave PAW DFT code. That relaxed the cell's atoms again at its volume, to 0.003 eV/Å, and found its force constants by perturbation theory, at 300 eV and Γ. They were interpolated to 4×4×4 wavevectors. The long-ranged forces of the Born charges are left out in this cell, where the filled and empty levels at that k-point, which may be a defect's, lie within 0.5 eV, and the levels there are smeared by 0.05 eV. A mode's diffusivity sums its couplings to the others by the heat flux, and we gave that sum's delta function a Gaussian's standard deviation of 0.31 meV, which is four spacings of the lower half of the modes. The modes have Bose–Einstein statistics, and the structure is frozen at every temperature. Anharmonicity, the long free paths of sound waves, any electrons' heat and a film's interfaces are left out.", "known_error": "It usually reads low, and it failed its check on changes. For about 35 chalcogenide glasses and films at room temperature, it gave a median of about 0.75 of the measured value, and 0.6 to 1.15 for eight in ten. Most bulk selenides read about 0.7, as did Ge₂Sb₂Te₅, the best-measured film, while one laboratory's films and two Te-rich glasses mostly read high. It followed the changes among bulk Ge–Ga–Se glasses, but among like tellurides it did worse than assuming none. Other temperatures are unchecked, and many such glasses soften or crystallise below 600 K.", "at_300_k_w_per_m_k": 0.16, "along_x_y_and_z_at_300_k_w_per_m_k": [0.152, 0.176, 0.151], "by_temperature_w_per_m_k": {"100 K": 0.15, "150 K": 0.156, "200 K": 0.158, "250 K": 0.159, "300 K": 0.16, "400 K": 0.16, "500 K": 0.161, "600 K": 0.161}}, "notes_on_the_results": {"remarks": ["1 of the 6 melts showed Bragg peaks at first, and ended amorphous only when cooled again, faster."]}, "run_times": ["r²SCAN+rVV10 relaxation, perturbation theory and Allen–Feldman sums in our DFT code (97 atoms): 968 s on 16 vCPUs (AMD EPYC)."]}